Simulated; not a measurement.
{"formula": "RuGa2", "space_group": "Fddd", "property": "relaxed structure and ground state", "method": {"name": "RPBE", "program": "dft", "in_general": "The crystal is relaxed with density functional theory in a plane-wave PAW code, using RPBE, a GGA functional, with spin. DFT starts from a learned potential's guess (PET-MAD or PET-OMat) where that lies near the starting structure, and from the starting structure too where the guess goes far. A few collinear magnetic orders are tried wherever a moment survives, and the relaxation keeps the starting symmetry unless such an order lowers it. All this is at 0 K, for perfectly ordered crystals, without zero-point energy, spin–orbit coupling, a Hubbard U or long-range dispersion forces."}, "values": {"volume_Å3_per_atom": 14.76, "density_g_per_cm3": 9.02, "formation_energy_eV_per_atom": -0.369, "band_gap_eV": 0.09, "least_direct_gap_eV": 0.82, "magnetic_order": "none"}, "structure": {"origin_choice": 2, "cell": {"a": 4.822, "b": 8.336, "c": 8.815}, "sites": [["Ru", "8a", 0.125, 0.125, 0.125], ["Ga", "16f", 0.125, 0.4549, 0.125]], "relaxed_in": "RPBE", "starting_structure": "a calculated one from the Materials Project", "before_relaxation": {"space_group": "Fddd", "origin_choice": 2, "cell": {"a": 4.727, "b": 8.189, "c": 8.69}, "sites": [["Ru", "8a", 0.125, 0.125, 0.125], ["Ga", "16f", 0.125, 0.4559, 0.125]]}}, "notes_on_the_results": {"notes": ["Relaxed RuGa₂: space group Fddd, 6 atoms in the primitive cell, 14.76 Å³ per atom, 9.02 g/cm³", "Neighbours: Ru has 10 Ga (4 at 2.60, 2 at 2.75 and 4 at 2.80 Å). Ga has 5 Ru (2 at 2.60, 1 at 2.75 and 2 at 2.80 Å) and 5 Ga (2 at 2.62, 2 at 2.75 and 1 at 2.84 Å). The shortest Ru–Ru distance is 3.26 Å.", "Formation energy: −0.369 eV per atom, from hcp Ru (space group P6_3/mmc) and α-Ga (space group Cmce).", "Magnetism: no moments. No lower state came from starting with parallel spins.", "Band gap (RPBE): 0.09 eV, indirect, from Γ to a point near k = (0.67, 0, 0). The least direct gap is 0.82 eV, at a point near k = (0, 0.02, 0.55). Here k is in the reciprocal axes of the conventional cell."]}, "run_times": {"this_calculation": ["RPBE single point, 5 runs (6 atoms): from 4 s (360 k-points, light settings) to 7 s (10×10×10 k-mesh) on 4 vCPUs (AMD EPYC), summing to 28 s.", "RPBE relaxation, 2 runs (6 atoms): 6 s (432 k-points, 2 steps) and 8 s (6×6×6 k-mesh, 6 steps) on 4 vCPUs (AMD EPYC).", "RPBE single point with band energies, 3 runs (6 atoms, 256 k-points): from 4 s (bands at 56 k-points) to 7 s (bands at 224 k-points) on 4 vCPUs (AMD EPYC), summing to 15 s.", "Together these used 3.8 vCPU-minutes."]}}